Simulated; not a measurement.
{"formula": "Ti3Rh2Au", "space_group": "P4/mmm", "property": "Mössbauer parameters", "of": {"nucleus": "197Au"}, "method": {"name": "r²SCAN", "program": "dft", "known_error": "Those of linear gold(I) were 11 to 38% too small, and those of square-planar gold(III) up to 1.9 mm/s off, most of all where the measured one is near zero. These runs use the DFT code's usual PAW data, as the ground state did."}, "notes": ["The hyperfine field rests on the calculated magnetic order, leaves out its orbital and dipolar parts, which can be as large, and isn't given as a value. It has hardly been tested at this nucleus, and may be several times off.", "Spin–orbit coupling is left out, which can move the gradients at and beside Au. In our tests it moved some heavy elements' by next to nothing, and Bi's in Bi₂Se₃ by over half.", "The gradients are those of the magnetic state, whose order, uneven filling of the orbitals or slight distortion can give a site a gradient or an asymmetry that the structure's symmetry forbids.", "The line was fitted to shifts from −1.47 to +2.45 mm/s, so one outside that range may be further off.", "The remaining notes are on the crystal's structure and ground state.", "r²SCAN can give a metal moments that are too large, or that the real one lacks, and can choose the wrong order."], "structure": {"cell": {"a": 2.953, "c": 10.683}, "sites": [["Ti", "1a", 0, 0, 0], ["Ti", "2g", 0, 0, 0.3162], ["Rh", "2h", 0.5, 0.5, 0.149], ["Au", "1d", 0.5, 0.5, 0.5]], "relaxed_in": "r²SCAN", "starting_structure": "a calculated one from the Alexandria database"}, "values": {"sites": {"Au": {"isomer_shift_mm_per_s": null, "quadrupole_splitting_mm_per_s": -0.52, "Vzz_1e21_V_per_m2": -4.86, "asymmetry": 0, "Vzz_axis": "along c", "contact_hyperfine_field_T": null}}}, "ground_state": {"method": "r²SCAN", "program": "dft", "energy_above_hull_meV_per_atom": 32, "magnetic_order": "ferromagnetic"}, "notes_on_the_results": {"notes": ["The parameters are for atoms at rest. Velocities are for the γ ray of 77.3 keV. The splitting has the sign of eQVzz, for the ground level's tabulated quadrupole moment Q of +547 mb (Stone, IAEA, INDC(NDS)-0833, 2021).", "At Au the isomer shift comes out as +4.59 mm/s.", "At Au, a coarser mesh of k-points changes the quadrupole splitting by 0.03 mm/s.", "At Au the calculation gives a contact hyperfine field of −59.6 T, counted as positive along the crystal's net spin moment.", "By Löwdin's projections in the DFT code, Au's d orbitals hold 9.59 electrons, and dxy + dx²−y² − (dxz + dyz)/2 − dz² is +0.04, with z along the axis of Vzz. These counts move charge from anions to cations, so they compare only between sites with like neighbours, and to about 0.03 electron. A positive imbalance makes Vzz more positive, but uneven p orbitals, which aren't counted, often outweigh it.", "The isomer shift is against a source in Pt, from the density at the nucleus by a straight line that is fitted to the measured shifts of 12 sites. It misses those by nearly a fifth of their range, so the shift isn't given as a value."]}, "run_times": {"this_property": ["r²SCAN single point with electric field gradients (6 atoms, 4,232 k-points, spin-polarised): 1.9 min on 4 vCPUs (Intel Xeon).", "r²SCAN single point with electric field gradients on a coarser k-mesh as a check (6 atoms, 1,936 k-points, spin-polarised): 2.9 min on 4 vCPUs (Intel Xeon).", "r²SCAN single point (6 atoms, 1,152 k-points, spin-polarised): 67 s on 4 vCPUs (AMD EPYC).", "Together these used 24 vCPU-minutes."]}}